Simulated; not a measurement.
{"series": "On fluorinated anatase TiO₂(101), with 10.3 F per nm², one Ti atom takes one acac after another", "what_changes": "their number", "about": "These values are gathered from the members' own records, and the series may have further members that aren't given here. A pair of members is compared in the methods that have both. The methods disagree on it if two put it in opposite orders, each by more than any stated margin, and it's otherwise too close to tell if one is within that margin. Signs are counted likewise. A percentage is null where the mean size is within the margin. Agreement between methods doesn't show that they're right.", "quantities": [{"quantity": "the energy to take up the last ligand from its acid, in eV", "methods_and_checks": ["A model of a step in thermal atomic layer etching. Materials and reagents are varied systematically, so this pair needn't be a known or workable etch. Each value is the energy of its equation's right side less the left, so a large positive one is a very unfavourable step. What isn't in square brackets is a gas. Each gas is the one written molecule, though some would condense or form dimers, as those of Al and Ga do strongly. Plane-wave PAW DFT, with no zero-point terms. Learned potentials proposed the structures, r²SCAN+rVV10 converged them, and any other method is a single point on those. RPBE has no dispersion term, so can put a state that dispersion binds, as it does a large adsorbed molecule, far too high. This sort missed our check against the temperatures at which chlorosilanes and TiCl₄ begin to etch fluoride powders, which tests only an order. Over 17 cases, the energy of an atom's whole removal from one flat face in r²SCAN+rVV10 put 28 of 38 like pairs (74%) in the measured order, where the mark was 75% and chance gives 50%. Those cases rest on seven slabs, and no other ligand or sort of surface was tested. With two or more ligands on the atom, one search alone can miss a far lower form. "], "members": [{"member": "1", "note": "[surface] + Hacac → [Ti with 1 acac] + HF. acac is acetylacetonate.", "r²SCAN+rVV10": -0.22, "HSE06-D3(BJ)": -0.22, "rev-vdW-DF2": -0.1, "RPBE": 0.82, "ωB97M-V": -0.22}, {"member": "2", "note": "[Ti with 1 acac] + Hacac → [Ti with 2 acac] + HF. acac is acetylacetonate. Its own record lists a doubt.", "r²SCAN+rVV10": 0.26, "HSE06-D3(BJ)": 0.31, "rev-vdW-DF2": 0.33, "RPBE": 1.3, "ωB97M-V": 0.22}, {"member": "3", "note": "[Ti with 2 acac] + Hacac → [Ti with 3 acac] + HF. With 3 acac, 1 of the surface's own O has changed site. That state's energy includes this, on which the methods can differ much. With 3 acac, the Ti atom has moved 2.8 Å from its site, and is already partly removed. acac is acetylacetonate. Its own record lists a doubt.", "r²SCAN+rVV10": 0.71, "HSE06-D3(BJ)": 0.43, "rev-vdW-DF2": 0.57, "RPBE": 0.79, "ωB97M-V": 0.51}, {"member": "4", "note": "[Ti with 3 acac] + Hacac → [Ti with 4 acac] + HF. With 3 acac, 1 of the surface's own O has changed site. That state's energy includes this, on which the methods can differ much. With 3 acac, the Ti atom has moved 2.8 Å from its site, and is already partly removed. With 4 acac, 1 of the surface's own O has changed site. That state's energy includes this, on which the methods can differ much. With 4 acac, the Ti atom has moved 3.0 Å from its site, and is already partly removed. acac is acetylacetonate. Its own record lists a doubt.", "HSE06-D3(BJ)": 0.7, "rev-vdW-DF2": 0.74, "RPBE": 2.36, "ωB97M-V": 0.49}]}, {"quantity": "the energy for the atom to leave with its ligands, in eV", "methods_and_checks": ["A model of a step in thermal atomic layer etching. Materials and reagents are varied systematically, so this pair needn't be a known or workable etch. Each value is the energy of its equation's right side less the left, so a large positive one is a very unfavourable step. What isn't in square brackets is a gas. Each gas is the one written molecule, though some would condense or form dimers, as those of Al and Ga do strongly. Plane-wave PAW DFT, with no zero-point terms. Learned potentials proposed the structures, r²SCAN+rVV10 converged them, and any other method is a single point on those. RPBE has no dispersion term, so can put a state that dispersion binds, as it does a large adsorbed molecule, far too high. This sort missed our check against the temperatures at which chlorosilanes and TiCl₄ begin to etch fluoride powders, which tests only an order. Over 17 cases, the energy of an atom's whole removal from one flat face in r²SCAN+rVV10 put 28 of 38 like pairs (74%) in the measured order, where the mark was 75% and chance gives 50%. Those cases rest on seven slabs, and no other ligand or sort of surface was tested. With two or more ligands on the atom, one search alone can miss a far lower form. "], "members": [{"member": "1", "note": "[Ti with 1 acac] → [vacancy] + TiF₃(acac). Around the vacancy, 1 of the surface's own O has changed site. That state's energy includes this, on which the methods can differ much.", "r²SCAN+rVV10": 3.69, "HSE06-D3(BJ)": 3.75, "rev-vdW-DF2": 2.97, "RPBE": 0.61, "ωB97M-V": 3.66}, {"member": "2", "note": "[Ti with 2 acac] → [vacancy] + TiF₂(acac)₂. Around the vacancy, 1 of the surface's own O has changed site. That state's energy includes this, on which the methods can differ much. Its own record lists a doubt.", "r²SCAN+rVV10": 3.38, "HSE06-D3(BJ)": 3.41, "rev-vdW-DF2": 2.66, "RPBE": -0.29, "ωB97M-V": 3.33}, {"member": "3", "note": "[Ti with 3 acac] → [vacancy] + TiF(acac)₃. With 3 acac, 1 of the surface's own O has changed site. That state's energy includes this, on which the methods can differ much. With 3 acac, the Ti atom has moved 2.8 Å from its site, and is already partly removed. Around the vacancy, 1 of the surface's own O has changed site. That state's energy includes this, on which the methods can differ much. Its own record lists a doubt.", "r²SCAN+rVV10": 3.49, "HSE06-D3(BJ)": 3.89, "rev-vdW-DF2": 2.96, "RPBE": 0.22, "ωB97M-V": 3.67}, {"member": "4", "note": "[Ti with 4 acac] → [vacancy] + Ti(acac)₄. With 4 acac, 1 of the surface's own O has changed site. That state's energy includes this, on which the methods can differ much. With 4 acac, the Ti atom has moved 3.0 Å from its site, and is already partly removed. Around the vacancy, 1 of the surface's own O has changed site. That state's energy includes this, on which the methods can differ much. Its own record lists a doubt.", "r²SCAN+rVV10": 3.67, "HSE06-D3(BJ)": 4.0, "rev-vdW-DF2": 2.96, "ωB97M-V": 3.89}]}, {"quantity": "the energy of the whole removal from this site, in eV", "methods_and_checks": ["A model of a step in thermal atomic layer etching. Materials and reagents are varied systematically, so this pair needn't be a known or workable etch. Each value is the energy of its equation's right side less the left, so a large positive one is a very unfavourable step. What isn't in square brackets is a gas. Each gas is the one written molecule, though some would condense or form dimers, as those of Al and Ga do strongly. Plane-wave PAW DFT, with no zero-point terms. Learned potentials proposed the structures, r²SCAN+rVV10 converged them, and any other method is a single point on those. RPBE has no dispersion term, so can put a state that dispersion binds, as it does a large adsorbed molecule, far too high. This sort missed our check against the temperatures at which chlorosilanes and TiCl₄ begin to etch fluoride powders, which tests only an order. Over 17 cases, the energy of an atom's whole removal from one flat face in r²SCAN+rVV10 put 28 of 38 like pairs (74%) in the measured order, where the mark was 75% and chance gives 50%. Those cases rest on seven slabs, and no other ligand or sort of surface was tested. With two or more ligands on the atom, one search alone can miss a far lower form. "], "members": [{"member": "1", "note": "[surface] + Hacac → [vacancy] + TiF₃(acac) + HF. Around the vacancy, 1 of the surface's own O has changed site. That state's energy includes this, on which the methods can differ much.", "r²SCAN+rVV10": 3.48, "HSE06-D3(BJ)": 3.52, "rev-vdW-DF2": 2.87, "RPBE": 1.43, "ωB97M-V": 3.44}, {"member": "2", "note": "[surface] + 2 Hacac → [vacancy] + TiF₂(acac)₂ + 2 HF. Around the vacancy, 1 of the surface's own O has changed site. That state's energy includes this, on which the methods can differ much. Its own record lists a doubt.", "r²SCAN+rVV10": 3.42, "HSE06-D3(BJ)": 3.5, "rev-vdW-DF2": 2.9, "RPBE": 1.83, "ωB97M-V": 3.33}, {"member": "3", "note": "[surface] + 3 Hacac → [vacancy] + TiF(acac)₃ + 3 HF. Around the vacancy, 1 of the surface's own O has changed site. That state's energy includes this, on which the methods can differ much. Its own record lists a doubt.", "r²SCAN+rVV10": 4.24, "HSE06-D3(BJ)": 4.41, "rev-vdW-DF2": 3.76, "RPBE": 3.12, "ωB97M-V": 4.18}, {"member": "4", "note": "[surface] + 4 Hacac → [vacancy] + Ti(acac)₄ + 4 HF. Around the vacancy, 1 of the surface's own O has changed site. That state's energy includes this, on which the methods can differ much. Its own record lists a doubt.", "r²SCAN+rVV10": 4.97, "HSE06-D3(BJ)": 5.21, "rev-vdW-DF2": 4.5, "RPBE": 4.38, "ωB97M-V": 4.88}], "agreement": {"margin": 0.03, "all methods but RPBE": {"on_each_member's_sign": {"agree": 4, "disagree": 0}, "on_each_pair's_order": {"agree": 5, "disagree": 0, "too_close_to_tell": 1}}, "all methods": {"on_each_member's_sign": {"agree": 4, "disagree": 0}, "on_each_pair's_order": {"agree": 5, "disagree": 1}}, "HSE06-D3(BJ) against r²SCAN+rVV10": {"on_each_member's_sign": {"agree": 4, "disagree": 0}, "on_each_pair's_order": {"agree": 5, "disagree": 0, "too_close_to_tell": 1}, "mean_difference": 0.133, "mean_absolute_difference_as_percent_of_the_mean_size": 3.3, "mean_absolute_difference_in_changes_between_members_as_percent_of_their_mean_size": 12.8}, "rev-vdW-DF2 against r²SCAN+rVV10": {"on_each_member's_sign": {"agree": 4, "disagree": 0}, "on_each_pair's_order": {"agree": 5, "disagree": 0, "too_close_to_tell": 1}, "mean_difference": -0.52, "mean_absolute_difference_as_percent_of_the_mean_size": 12.9, "mean_absolute_difference_in_changes_between_members_as_percent_of_their_mean_size": 8.5}, "ωB97M-V against r²SCAN+rVV10": {"on_each_member's_sign": {"agree": 4, "disagree": 0}, "on_each_pair's_order": {"agree": 6, "disagree": 0}, "mean_difference": -0.07, "mean_absolute_difference_as_percent_of_the_mean_size": 1.7, "mean_absolute_difference_in_changes_between_members_as_percent_of_their_mean_size": 3.3}, "RPBE against r²SCAN+rVV10": {"on_each_member's_sign": {"agree": 4, "disagree": 0}, "on_each_pair's_order": {"agree": 5, "disagree": 1}, "mean_difference": -1.34, "mean_absolute_difference_as_percent_of_the_mean_size": 33.2, "mean_absolute_difference_in_changes_between_members_as_percent_of_their_mean_size": 89.6}}}, {"quantity": "the energy to take up the last ligand from another reagent, in eV", "methods_and_checks": ["A model of a step in thermal atomic layer etching. Materials and reagents are varied systematically, so this pair needn't be a known or workable etch. Each value is the energy of its equation's right side less the left, so a large positive one is a very unfavourable step. What isn't in square brackets is a gas. Each gas is the one written molecule, though some would condense or form dimers, as those of Al and Ga do strongly. Plane-wave PAW DFT, with no zero-point terms. Learned potentials proposed the structures, r²SCAN+rVV10 converged them, and any other method is a single point on those. RPBE has no dispersion term, so can put a state that dispersion binds, as it does a large adsorbed molecule, far too high. This sort missed our check against the temperatures at which chlorosilanes and TiCl₄ begin to etch fluoride powders, which tests only an order. Over 17 cases, the energy of an atom's whole removal from one flat face in r²SCAN+rVV10 put 28 of 38 like pairs (74%) in the measured order, where the mark was 75% and chance gives 50%. Those cases rest on seven slabs, and no other ligand or sort of surface was tested. With two or more ligands on the atom, one search alone can miss a far lower form. "], "members": [{"member": "1", "note": "[surface] + Sn(acac)₂ → [Ti with 1 acac] + SnF(acac).", "r²SCAN+rVV10": -0.45, "HSE06-D3(BJ)": -0.45, "rev-vdW-DF2": -0.36, "RPBE": 0.26, "ωB97M-V": -0.37}, {"member": "2", "note": "[Ti with 1 acac] + Sn(acac)₂ → [Ti with 2 acac] + SnF(acac). Its own record lists a doubt.", "r²SCAN+rVV10": 0.03, "HSE06-D3(BJ)": 0.08, "rev-vdW-DF2": 0.07, "RPBE": 0.73, "ωB97M-V": 0.07}, {"member": "3", "note": "[Ti with 2 acac] + Sn(acac)₂ → [Ti with 3 acac] + SnF(acac). With 3 acac, 1 of the surface's own O has changed site. That state's energy includes this, on which the methods can differ much. With 3 acac, the Ti atom has moved 2.8 Å from its site, and is already partly removed. Its own record lists a doubt.", "r²SCAN+rVV10": 0.48, "HSE06-D3(BJ)": 0.2, "rev-vdW-DF2": 0.3, "RPBE": 0.22, "ωB97M-V": 0.36}, {"member": "4", "note": "[Ti with 3 acac] + Sn(acac)₂ → [Ti with 4 acac] + SnF(acac). With 3 acac, 1 of the surface's own O has changed site. That state's energy includes this, on which the methods can differ much. With 3 acac, the Ti atom has moved 2.8 Å from its site, and is already partly removed. With 4 acac, 1 of the surface's own O has changed site. That state's energy includes this, on which the methods can differ much. With 4 acac, the Ti atom has moved 3.0 Å from its site, and is already partly removed. Its own record lists a doubt.", "HSE06-D3(BJ)": 0.47, "rev-vdW-DF2": 0.48, "RPBE": 1.79, "ωB97M-V": 0.34}]}, {"quantity": "the energy of the whole removal from this site by that reagent, in eV", "methods_and_checks": ["A model of a step in thermal atomic layer etching. Materials and reagents are varied systematically, so this pair needn't be a known or workable etch. Each value is the energy of its equation's right side less the left, so a large positive one is a very unfavourable step. What isn't in square brackets is a gas. Each gas is the one written molecule, though some would condense or form dimers, as those of Al and Ga do strongly. Plane-wave PAW DFT, with no zero-point terms. Learned potentials proposed the structures, r²SCAN+rVV10 converged them, and any other method is a single point on those. RPBE has no dispersion term, so can put a state that dispersion binds, as it does a large adsorbed molecule, far too high. This sort missed our check against the temperatures at which chlorosilanes and TiCl₄ begin to etch fluoride powders, which tests only an order. Over 17 cases, the energy of an atom's whole removal from one flat face in r²SCAN+rVV10 put 28 of 38 like pairs (74%) in the measured order, where the mark was 75% and chance gives 50%. Those cases rest on seven slabs, and no other ligand or sort of surface was tested. With two or more ligands on the atom, one search alone can miss a far lower form. "], "members": [{"member": "1", "note": "[surface] + Sn(acac)₂ → [vacancy] + TiF₃(acac) + SnF(acac). Around the vacancy, 1 of the surface's own O has changed site. That state's energy includes this, on which the methods can differ much.", "r²SCAN+rVV10": 3.25, "HSE06-D3(BJ)": 3.3, "rev-vdW-DF2": 2.61, "RPBE": 0.87, "ωB97M-V": 3.29}, {"member": "2", "note": "[surface] + 2 Sn(acac)₂ → [vacancy] + TiF₂(acac)₂ + 2 SnF(acac). Around the vacancy, 1 of the surface's own O has changed site. That state's energy includes this, on which the methods can differ much. Its own record lists a doubt.", "r²SCAN+rVV10": 2.96, "HSE06-D3(BJ)": 3.04, "rev-vdW-DF2": 2.37, "RPBE": 0.69, "ωB97M-V": 3.04}, {"member": "3", "note": "[surface] + 3 Sn(acac)₂ → [vacancy] + TiF(acac)₃ + 3 SnF(acac). Around the vacancy, 1 of the surface's own O has changed site. That state's energy includes this, on which the methods can differ much. Its own record lists a doubt.", "r²SCAN+rVV10": 3.56, "HSE06-D3(BJ)": 3.72, "rev-vdW-DF2": 2.98, "RPBE": 1.42, "ωB97M-V": 3.74}, {"member": "4", "note": "[surface] + 4 Sn(acac)₂ → [vacancy] + Ti(acac)₄ + 4 SnF(acac). Around the vacancy, 1 of the surface's own O has changed site. That state's energy includes this, on which the methods can differ much. Its own record lists a doubt.", "r²SCAN+rVV10": 4.06, "HSE06-D3(BJ)": 4.29, "rev-vdW-DF2": 3.45, "RPBE": 2.11, "ωB97M-V": 4.29}], "agreement": {"margin": 0.03, "all methods but RPBE": {"on_each_member's_sign": {"agree": 4, "disagree": 0}, "on_each_pair's_order": {"agree": 6, "disagree": 0}}, "all methods": {"on_each_member's_sign": {"agree": 4, "disagree": 0}, "on_each_pair's_order": {"agree": 6, "disagree": 0}}, "HSE06-D3(BJ) against r²SCAN+rVV10": {"on_each_member's_sign": {"agree": 4, "disagree": 0}, "on_each_pair's_order": {"agree": 6, "disagree": 0}, "mean_difference": 0.13, "mean_absolute_difference_as_percent_of_the_mean_size": 3.8, "mean_absolute_difference_in_changes_between_members_as_percent_of_their_mean_size": 17.2}, "rev-vdW-DF2 against r²SCAN+rVV10": {"on_each_member's_sign": {"agree": 4, "disagree": 0}, "on_each_pair's_order": {"agree": 6, "disagree": 0}, "mean_difference": -0.605, "mean_absolute_difference_as_percent_of_the_mean_size": 17.5, "mean_absolute_difference_in_changes_between_members_as_percent_of_their_mean_size": 5.5}, "ωB97M-V against r²SCAN+rVV10": {"on_each_member's_sign": {"agree": 4, "disagree": 0}, "on_each_pair's_order": {"agree": 6, "disagree": 0}, "mean_difference": 0.133, "mean_absolute_difference_as_percent_of_the_mean_size": 3.8, "mean_absolute_difference_in_changes_between_members_as_percent_of_their_mean_size": 18.6}, "RPBE against r²SCAN+rVV10": {"on_each_member's_sign": {"agree": 4, "disagree": 0}, "on_each_pair's_order": {"agree": 6, "disagree": 0}, "mean_difference": -2.19, "mean_absolute_difference_as_percent_of_the_mean_size": 63.2, "mean_absolute_difference_in_changes_between_members_as_percent_of_their_mean_size": 39.3}}}]}